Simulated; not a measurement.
{"formula": "Ba2Sr2Cu3CoO12", "space_group": "Pm", "property": "relaxed structure and formation energy", "method": {"name": "r²SCAN", "program": "dft", "known_error": "On oxides and halides in our tests, it missed measured formation enthalpies by 0.07 eV per atom and volumes by 1% on average. Its competing phases and elements may have used any of our builds. Put on one zero, their energies agreed within 0.13 meV per atom in nine of ten, but about one magnetic run in fifty ended in another state."}, "notes": ["A learned potential took the relaxation's first steps, and DFT finished it. No distortion of lower symmetry was looked for, except any that an order of spins or orbitals brings, so the crystal may be unstable against one.", "The hull is built from a list of measured and predicted phases of these elements, in the same method. Most of those were relaxed by a learned potential and then loosely by DFT, which in a few left the potential's cell as it was.", "In our tests the cohesive energies of 22 transition metals missed by 0.4 eV per atom on average, and a compound carries its elements' errors in proportion.", "The states at the Fermi level are averaged over about 0.1 eV.", "A label such as Ba1 counts that element's sites, in the structure's order.", "Without a U, r²SCAN can turn an insulating oxide or halide with moments into a metal.", "r²SCAN can give a metal moments that are too large, or that the real one lacks, and can choose the wrong order."], "caution": "Some of these results are doubtful; see the notes after them.", "values": {"formation_energy_eV_per_atom": -1.598, "energy_above_hull_meV_per_atom": 156, "cohesive_energy_eV_per_atom": 4.51, "band_gap_eV": 0.0, "states_at_fermi_level_per_eV_per_atom": 0.49, "unenhanced_sommerfeld_coefficient_mJ_per_K2_per_mol_of_atoms": 1.16, "density_g_per_cm3": 6.3, "volume_Å3_per_atom": 11.75, "magnetic_order": "ferromagnetic", "kind_of_order_is_decided_in_this_method": false, "net_moment_μB_per_formula_unit": 4.05, "dimensions_of_bonding": 3, "is_polar": true, "nearest_neighbours_Å": {"Co–O": 1.84, "Cu–O": 1.93, "Sr–O": 2.64, "Ba–O": 2.72}, "neighbours": {"Ba1, Ba3 and Ba4": "12 O at 2.72 to 2.82 Å [BaO₁₂ cuboctahedron]", "Ba2": "12 O at 2.77 to 2.82 Å [BaO₁₂ cuboctahedron]", "Sr1 and Sr2": "12 O at 2.64 to 2.78 Å [SrO₁₂ cuboctahedron]", "Sr3 and Sr4": "12 O at 2.66 to 2.82 Å [SrO₁₂ cuboctahedron]", "Cu1, Cu2 and Cu3": "6 O at 1.93 to 2.06 Å [CuO₆ octahedron, angles 87 to 94°]", "Co": "6 O at 1.84 to 1.94 Å [CoO₆ octahedron]", "O1, O2, O3, O5, O6, O7, O11 and O16": "2 Cu at 1.93 to 1.96 Å (174 to 180° apart), 2 Sr at 2.64 to 2.79 Å and 2 Ba at 2.72 to 2.82 Å", "O4 and O8": "2 Co at 1.94 Å (179 to 180° apart), 2 Sr at 2.76 to 2.82 Å and 2 Ba at 2.77 to 2.82 Å", "O9": "2 Cu at 1.94 and 1.97 Å (177° apart), 1 Sr at 2.67 Å and 3 Ba (2 at 2.74 and 1 at 2.79 Å)", "O10": "2 Cu at 1.93 and 1.95 Å (177° apart), 3 Sr (1 at 2.68 and 2 at 2.72 Å) and 1 Ba at 2.78 Å", "O12 and O15": "1 Co at 1.86 Å, 1 Cu at 2.03 Å (Co–O–Cu 178 to 180°), 2 Sr at 2.73 to 2.79 Å and 2 Ba at 2.75 to 2.81 Å", "O13": "1 Co at 1.84 Å, 1 Cu at 2.02 Å (Co–O–Cu 179°), 3 Sr (1 at 2.75 and 2 at 2.78 Å) and 1 Ba at 2.79 Å", "O14": "1 Co at 1.87 Å, 1 Cu at 2.06 Å (Co–O–Cu 178°), 1 Sr at 2.74 Å and 3 Ba (2 at 2.76 and 1 at 2.80 Å)"}, "shortest_distances_of_other_pairs_Å": {"Sr–Cu": 3.31, "Ba–Cu": 3.34, "Ba–Co": 3.38, "Sr–Co": 3.38, "Sr–Sr": 3.81, "Ba–Sr": 3.83, "Ba–Ba": 3.85, "Cu–Co": 3.85, "Cu–Cu": 3.87, "Co–Co": 3.88}, "lowest_mixture_of_other_formulas": [{"formula": "SrCu2O4", "space_group": "I4_1/a", "share_of_atoms": 0.525, "formation_energy_eV_per_atom": -1.467, "structure_is_by_analogy": true}, {"formula": "BaCoO3", "space_group": "P6_3/mmc", "share_of_atoms": 0.25, "formation_energy_eV_per_atom": -2.052, "structure_is_from": "the Materials Project"}, {"formula": "BaO2", "space_group": "I4/mmm", "share_of_atoms": 0.15, "formation_energy_eV_per_atom": -2.087, "structure_is_from": "the Materials Project"}, {"formula": "SrO2", "space_group": "C2/c", "share_of_atoms": 0.075, "formation_energy_eV_per_atom": -2.097, "structure_is_from": "OQMD"}], "energy_above_that_mixture_meV_per_atom": 156}, "structure": {"cell": {"a": 7.779, "b": 7.761, "c": 7.782, "beta": 90.15}, "sites": [["Ba", "1a", 0, 0, 0], ["Ba", "1a", 0.4952, 0, 0.0013], ["Ba", "1b", 0.001, 0.5, 0.4949], ["Ba", "1b", 0.4962, 0.5, 1], ["Sr", "1a", 0.0041, 0, 0.4924], ["Sr", "1a", 0.4935, 0, 0.4938], ["Sr", "1b", 0.0024, 0.5, 0.0026], ["Sr", "1b", 0.4931, 0.5, 0.4928], ["Cu", "2c", 0.2482, 0.2501, 0.2488], ["Cu", "2c", 0.248, 0.2501, 0.7467], ["Cu", "2c", 0.7483, 0.25, 0.2484], ["Co", "2c", 0.748, 0.2496, 0.7438], ["O", "1a", 0.2486, 0, 0.2583], ["O", "1a", 0.248, 0, 0.7356], ["O", "1a", 0.7481, 0, 0.2604], ["O", "1a", 0.7482, 0, 0.7418], ["O", "1b", 0.249, 0.5, 0.25], ["O", "1b", 0.2499, 0.5, 0.7436], ["O", "1b", 0.7481, 0.5, 0.2485], ["O", "1b", 0.7473, 0.5, 0.744], ["O", "2c", 0.2428, 0.2549, 0.9963], ["O", "2c", 0.2524, 0.2461, 0.4989], ["O", "2c", 0.4997, 0.25, 0.2588], ["O", "2c", 0.5094, 0.2495, 0.7408], ["O", "2c", 0.7465, 0.2475, 0.5079], ["O", "2c", 0.7513, 0.2536, 0.9843], ["O", "2c", 0.9869, 0.25, 0.7455], ["O", "2c", 0.9969, 0.2495, 0.2489]], "relaxed_in": "r²SCAN", "before_relaxation": {"source": "a calculated one from the Materials Project", "space_group": "Pm", "cell": {"a": 7.929, "b": 7.919, "c": 7.935, "beta": 90.09}, "sites": [["Ba", "1a", 0, 0, 0], ["Ba", "1a", 0.4969, 0, 0.0005], ["Ba", "1b", 0.0012, 0.5, 0.4964], ["Ba", "1b", 0.4978, 0.5, 0.9996], ["Sr", "1a", 0.0041, 0, 0.4948], ["Sr", "1a", 0.4945, 0, 0.4958], ["Sr", "1b", 0.0036, 0.5, 0.0025], ["Sr", "1b", 0.4937, 0.5, 0.4941], ["Cu", "2c", 0.2489, 0.25, 0.2483], ["Cu", "2c", 0.2487, 0.25, 0.7475], ["Cu", "2c", 0.7489, 0.25, 0.2478], ["Co", "2c", 0.7489, 0.2499, 0.7434], ["O", "1a", 0.2488, 0, 0.262], ["O", "1a", 0.249, 0, 0.7331], ["O", "1a", 0.7492, 0, 0.2631], ["O", "1a", 0.749, 0, 0.7423], ["O", "1b", 0.2502, 0.5, 0.2523], ["O", "1b", 0.2506, 0.5, 0.7435], ["O", "1b", 0.7482, 0.5, 0.2504], ["O", "1b", 0.7482, 0.5, 0.7435], ["O", "2c", 0.2426, 0.256, 0.9965], ["O", "2c", 0.2541, 0.2451, 0.4995], ["O", "2c", 0.5008, 0.2501, 0.2623], ["O", "2c", 0.5067, 0.2502, 0.7395], ["O", "2c", 0.7469, 0.2472, 0.5049], ["O", "2c", 0.7522, 0.2537, 0.9887], ["O", "2c", 0.9911, 0.2493, 0.7444], ["O", "2c", 0.9972, 0.2489, 0.2519]]}}, "notes_on_the_results": {"notes": ["Another state ties with parallel spins, which are shown by convention.", "Through their 12 O, Ba1 and Ba4 each share faces with 2 Ba, 4 Sr, 6 Cu and 2 Co, and corners with 8 Ba and 4 Sr. Through its 12 O, Ba2 shares faces with 4 Ba, 2 Sr, 6 Cu and 2 Co, and corners with 12 Sr. Through its 12 O, Ba3 shares faces with 6 Sr, 6 Cu and 2 Co, and corners with 8 Ba and 4 Sr. Through their 12 O, Sr1 and Sr4 each share faces with 4 Ba, 2 Sr, 6 Cu and 2 Co, and corners with 4 Ba and 8 Sr. Through its 12 O, Sr2 shares faces with 2 Ba, 4 Sr, 6 Cu and 2 Co, and corners with 12 Ba. Through its 12 O, Sr3 shares faces with 6 Ba, 6 Cu and 2 Co, and corners with 4 Ba and 8 Sr. Through its 6 O, Cu1 shares faces with 4 Ba and 4 Sr, and corners with 6 Cu (Cu–O–Cu 175 to 180°). Through their 6 O, Cu2 and Cu3 each share faces with 4 Ba and 4 Sr, and corners with 4 Cu (Cu–O–Cu 174 to 180°) and 2 Co. Through its 6 O, Co shares faces with 4 Ba and 4 Sr, and corners with 4 Cu and 2 Co (Co–O–Co 179 to 180°).", "The formation energy is relative to bcc Ba, fcc Sr (ferromagnetic in r²SCAN, unlike the real metal; the moments lower that metal by about 8 meV per Sr atom), fcc Cu, ferromagnetic fcc Co (lower in r²SCAN than its usual form) and O₂ molecules.", "The SrO₂ in the mixture lies 9 meV per atom below a measured form, which is in space group I4/mmm (COD 1010114).", "No other structure of this formula was found to lie lower.", "The magnetic order is undecided, since the lowest states are too close to rank with confidence."]}, "run_times": {"relaxation_and_ground_state": ["The learned potential PET-OMat, first guess at the structure, which DFT may not use (40 atoms): 10 s on 4 vCPUs (AMD EPYC).", "r²SCAN single point, 29 runs: from 27 s (40 atoms, 36 k-points, spin-polarised, light settings) to 21 min (80 atoms, 112 k-points, spin-polarised) on 16 vCPUs, summing to 80 min.", "r²SCAN relaxation, 9 runs (spin-polarised): from 3.2 min (40 atoms, 90 k-points, 5 steps) to 22 min (80 atoms, 112 k-points, 16 steps) on 16 vCPUs, summing to 86 min.", "r²SCAN single point with band energies (40 atoms, 224 k-points, bands at 134 k-points, spin-polarised): 5.0 min on 16 vCPUs (AMD EPYC).", "Together these used 46 vCPU-hours."]}}